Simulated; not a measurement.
{"formula": "CuZn2MnS4", "space_group": "I-42m", "property": "magnetic moments under pressure", "method": {"name": "r²SCAN, from cells of slightly less and more volume with the shape and atoms relaxed, at 0 K", "program": "dft", "known_error": "In our tests of r²SCAN on three strongly magnetic metals, the net moment's fall with pressure was within 12% of the measured one in two of them, but three times too small in YFe₂, and in 29 crystals whose d ln m/d ln V was 1 or more, another meta-GGA found no magnetic order in half, and typically differed by a factor of two in the rest."}, "notes": ["The remaining notes are on the crystal's structure and ground state.", "Without a U, r²SCAN can turn an insulating sulfide or selenide with moments into a metal, as r²SCAN did GaV₄S₈ in our tests, though most such metals had no gap in HSE06 either.", "r²SCAN can give a metal moments that are too large, or that the real one lacks, and can choose the wrong order."], "caution": "The crystal's structure or ground state is in some doubt; see the notes after the results.", "values": {"log_moment_slope_with_log_volume": 0.52, "hydrostatic_bulk_modulus_GPa": 74.9}, "structure": {"cell": {"a": 5.304, "c": 10.976}, "sites": [["Cu", "2a", 0, 0, 0], ["Zn", "4d", 0, 0.5, 0.25], ["Mn", "2b", 0, 0, 0.5], ["S", "8i", 0.2446, 0.2446, 0.1245]], "relaxed_in": "r²SCAN", "starting_structure": "a calculated one from the Alexandria database"}, "ground_state": {"method": "r²SCAN", "program": "dft", "energy_above_hull_meV_per_atom": 37, "magnetic_order": "ferromagnetic"}, "notes_on_the_results": {"notes": ["With 2% less and more volume (steps of 0.02 in ln V), and the shape and atoms relaxed, in the same magnetic order, the pressure changes by +1.56 and −1.43 GPa, which is a bulk modulus of 74.9 GPa. Each 1% of volume changes a by 0.37% and c by 0.27%.", "The integral of the spin density's size, which is 0.63 μB per atom, changes by −1.05% when squeezed and by +1.04% when stretched, so d ln m/d ln V is 0.52. The net moment doesn't change.", "The remaining notes are on the crystal's structure and ground state.", "The Mn ions lie on a symmetry axis and, by a rough count from the net moment, may have their d level partly filled. Uniform strains that split it led to no clearly lower state, but no run started from a Jahn–Teller distortion that alternates from ion to ion. So r²SCAN could have missed a gap that needs such a distortion, or an order of the orbitals or charges."]}, "run_times": {"this_property": ["r²SCAN relaxation in a fixed cell, 5 runs (8 atoms, 600 k-points, spin-polarised): from 12 s (1 step) to 21 s (2 steps) on 16 vCPUs (AMD EPYC), summing to 83 s."]}}